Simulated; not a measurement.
{"formula": "Ba2YCoO5", "space_group": "P2_1/c", "property": "effective masses", "method": {"name": "r²SCAN+U without spin–orbit coupling or phonons, as the bare bands' conductivity masses, averaged over each edge's carriers at 300 K", "program": "The DFT code and BoltzTraP2 26.3.1"}, "notes": ["A carrier's mass is the harmonic mean over directions.", "The distance to the next band is the least at one k-point, among the states within 0.1 eV of the edge.", "The moments are held in their order, which a real crystal may have lost at 300 K. Another order, even of nearly the same energy, can halve or double a heavy mass.", "Values are capped at 50 mₑ. A heavier mass is only rough, and the interpolation's noise can make it far too light.", "These masses can depend strongly on the U, and with the same U two codes differed by a quarter in one of our tests. Real carriers in such a crystal may hop as small polarons, which are left out.", "Coordinates of k are in the reciprocal axes of the conventional cell.", "The remaining notes are on the crystal's structure and ground state.", "In our tests on oxides, the gap in r²SCAN with a U missed measured ones by 0.5 eV on average, and was about as often too wide as too narrow.", "r²SCAN+U can choose the wrong magnetic order, or give one to a crystal that really has none."], "caution": "Some of these results are doubtful; see the notes after them.", "structure": {"cell": {"a": 7.913, "b": 6.103, "c": 14.521, "beta": 121.57}, "sites": [["Ba", "4e", 0.1118, 0.2423, 0.1174], ["Ba", "4e", 0.3696, 0.738, 0.3601], ["Y", "4e", 0.1336, 0.2462, 0.3714], ["Co", "4e", 0.3464, 0.7393, 0.0924], ["O", "4e", 0.0276, 0.5507, 0.7744], ["O", "4e", 0.1638, 0.7411, 0.6343], ["O", "4e", 0.2555, 0.5349, 0.4856], ["O", "4e", 0.2866, 0.0368, 0.5225], ["O", "4e", 0.384, 0.2364, 0.8306]], "relaxed_in": "r²SCAN+U (U = 2.3 eV on Co)", "starting_structure": "a calculated one from the Materials Project"}, "values": {"electron_mass_mₑ": 22, "electron_masses_by_direction_mₑ": {"along b": 8.5, "at 5° from the normal to the bc plane": "over 50", "at 5° from c": "over 50"}, "electron_density_of_states_mass_mₑ": 18, "effective_density_of_conduction_states_at_300_K_per_cm3": 1.8e+21, "conduction_bottom_at": "zone-boundary point k = (0, 0.5, 0)", "distance_to_the_next_conduction_band_of_its_spin_eV": 0.0, "hole_mass_mₑ": 12, "hole_masses_by_direction_mₑ": {"along b": 6.1, "at 2° from a": 17, "at 2° from the normal to the ab plane": 40}, "hole_density_of_states_mass_mₑ": 9.8, "effective_density_of_valence_states_at_300_K_per_cm3": 7.7e+20, "valence_top_at": "zone-boundary point k = (0.5, 0.5, 0)", "distance_to_the_next_valence_band_of_its_spin_eV": 0.0}, "ground_state": {"method": "r²SCAN+U", "program": "dft", "energy_above_hull_meV_per_atom": 2, "magnetic_order": "antiferromagnetic"}, "notes_on_the_results": {"notes": ["Electrons, whose edge lies at the zone-boundary point k = (0, 0.5, 0): 8.47 mₑ along b, 67 at 5° from the normal to the bc plane and 170 at 5° from c, with a harmonic mean of 21.6. Their density-of-states mass, with all bands and valleys, is 17.5 mₑ. Two bands of one spin meet at the edge.", "The gap of these bands, 1.95 eV, is well under HSE06's, 3.31, but HSE06 can overstate the gaps of such compounds, so either may be the nearer."], "on_the_method": {"known_error": "We have no test on magnets or on bands as narrow as its electrons' and holes', whose masses depend strongly on the functional and the U, and whose real carriers often hop as small polarons."}}, "run_times": {"this_property": ["r²SCAN+U single point with band energies, 7 runs (36 atoms, 72 k-points, spin-polarised): from 63 s (bands at 1 k-point) to 4.8 min (bands at 160 k-points) on 16 vCPUs (AMD EPYC), summing to 25 min.", "BoltzTraP2, band interpolation and Boltzmann transport (36 atoms, 20 bands, 141 irreducible k-points): 8 s on 4 vCPUs (AMD EPYC).", "Together these used 6.6 vCPU-hours."]}}